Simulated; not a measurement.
{"material": "PtGe on GaN(10-10)", "family": "contacts to nitride semiconductors", "design": {"semiconductor": "GaN", "face": "(10-10)", "contact": "PtGe"}, "name": "PtGe on GaN(10-10)", "semiconductor": "GaN", "semiconductor_face": "(10-10)", "contact": "PtGe", "contact_structure": "MnP type", "contact_space_group": "Pnma", "spin": "none, so any magnetic order is left out", "terminating_element": null, "segregated_element": null, "method": "Periodic cells of alternating semiconductor and contact, each with two interfaces and its own orientation of the contact, which takes the strain. The learned potential PET-MAD chose each cell's endings and arrangement. Our DFT code then relaxed all but the semiconductor's middle in r²SCAN (PAW, 480 eV). A barrier joins r²SCAN's Fermi level to the bulk's HSE06 band edges through the electrostatic potential in that middle, with spin–orbit coupling in the valence edge. It and the interface energy are means of the cell's two interfaces. The interface energy is against the bulk semiconductor and the strained contact, whose strain energy is the learned potential's, at the chemical potentials given, which are in the middle of any range that is left free, and against the pure element for any added atoms. That with no reservoir has each cell at the potentials that favour it least, of those that the two crystals allow. A relaxation has settled once its forces are under 0.12 eV/Å and the next step promises under 0.03 eV, or once they are under 0.35 eV/Å and two steps have gained under 0.03 eV.", "check_against_measurements": {"summary": "This method failed its comparison with measurements on such contacts. Against published electron barriers of 13 contacts on GaN and AlN, it was 1.16 eV off (root mean square), though studies of n-type and p-type layers differ by more than that among themselves. Within one study, the difference between two contacts was 1.00 eV off, which is worse than the 0.42 eV of predicting none. AlGaN₂, BN, most compounds and interface energies are unchecked. That comparison came before the search was made to favour stoichiometric faces, and a rerun of most of its cases was still worse than predicting none. The calculated gaps of GaN and AlN are 3.15 and 5.61 eV, against a measured 3.43 (Liu et al., MRS Proceedings) and 6.02 (Physical Review B 82, 075208, 2010). So these values are this method's, and aren't known to be a real contact's.", "properties": {}}, "notes": ["every interface is clean and at 0 K; the search lets the outer 3 to 4 Å of each crystal mix, which for a reactive metal can take up most or all of the contact, as that may be only 11 Å thick", "the search is short and can miss the lowest arrangement, and the barriers have no image lowering or band bending", "the k-mesh is shifted to leave out the zone's centre, so states at a band's very edge aren't sampled; a negative barrier means that the Fermi level lies in the band, and its size is rough", "VASP supplied the band edges' small steps from the k-mesh to the true extrema, and the spin–orbit shift", "in choosing the cells, any more or less N than a stoichiometric face has was priced at whichever end of the semiconductor's range of chemical potentials favours it least"], "electron_barrier_eV": 0.94, "hole_barrier_eV": 2.22, "hse06_band_gap_eV": 3.15, "interface_energy_J_per_m2": 1.47, "interface_energy_with_no_reservoir_J_per_m2": 1.62, "values_are": "means over the cells", "cells_without_a_result": 0, "barrier_standard_error_eV": 0.14, "barrier_standard_error_is": "from the 0.27 eV by which such a contact's cells usually scatter", "chemical_potentials_against_the_elements_eV": {"Ga": -0.65, "N": -0.65, "Pt": -0.47, "Ge": -0.47}, "cells": [{"contact_face": "(100)", "contact_strains_percent": [1.3, -4.2], "area_angstrom2": 66.2, "formula": "Ga64Ge33N64Pt30", "electron_barrier_eV": 0.81, "hole_barrier_eV": 2.34, "interface_energy_J_per_m2": 1.49, "k_mesh": [4, 4, 1], "largest_force_eV_per_angstrom": 0.091, "relaxation_settled": true, "thickest_mixed_layer_angstrom": 0.0, "contact_atoms": 63, "contact_atoms_over_3.6_angstrom_from_the_semiconductors": 46, "structure_from_the_learned_potential": {"lattice_angstrom": [[3.188, 5.194, 0.0], [-9.565, 5.194, 0.0], [-0.379, 0.787, 38.3]], "species": ["Ge", "Ge", "Ge", "Pt", "Pt", "Pt", "Pt", "Pt", "Pt", "Ge", "Ge", "Ge", "Ge", "Ga", "Ga", "Ga", "N", "N", "N", "N", "Ga", "N", "N", "Ga", "N", "Ga", "Ga", "N", "Ga", "Ga", "Ga", "N", "Ga", "N", "N", "Ga", "N", "N", "N", "N", "N", "Ga", "Ga", "Ga", "Ga", "Ga", "N", "Ga", "N", "Ga", "N", "Ga", "N", "Ga", "N", "Ga", "N", "Ga", "N", "Ga", "N", "Ga", "N", "Ga", "N", "Ga", "N", "Ga", "N", "Ga", "N", "Ga", "N", "Ga", "N", "Ga", "N", "Ga", "N", "Ga", "N", "Ga", "N", "Ga", "N", "Ga", "N", "Ga", "N", "Ga", "N", "Ga", "N", "Ga", "N", "Ga", "N", "Ga", "N", "Ga", "N", "Ga", "N", "Ga", "N", "Ga", "N", "Ga", "N", "Ga", "Ga", "Ga", "Ga", "N", "N", "N", "N", "N", "N", "Ga", "Ga", "Ga", "N", "Ga", "N", "Ga", "Ga", "N", "N", "Ga", "N", "N", "Ga", "Ga", "N", "N", "Ga", "N", "Ga", "N", "Ga", "Ge", "Ge", "Ge", "Ge", "Pt", "Ge", "Pt", "Pt", "Pt", "Pt", "Pt", "Ge", "Ge", "Ge", "Ge", "Ge", "Ge", "Pt", "Pt", "Pt", "Pt", "Pt", "Pt", "Ge", "Ge", "Ge", "Ge", "Ge", "Ge", "Pt", "Pt", "Pt", "Pt", "Pt", "Pt", "Ge", "Ge", "Ge", "Ge", "Ge", "Ge", "Pt", "Pt", "Pt", "Pt", "Pt", "Pt", "Ge", "Ge", "Ge"], "cartesian_positions_angstrom": [[2.008, 5.109, -14.208], [-0.989, 6.758, -14.272], [-4.081, 8.956, -14.128], [-3.036, 3.556, -13.368], [-6.358, 8.262, -13.393], [-0.294, 4.616, -13.075], [-2.638, 6.225, -12.431], [-6.158, 5.348, -12.465], [0.089, 0.619, -12.206], [1.26, 2.833, -11.99], [-4.993, 3.244, -11.928], [-1.423, 2.575, -11.897], [-4.754, 7.351, -11.788], [-1.615, 5.236, -10.302], [-7.945, 5.152, -10.264], [1.684, 5.212, -10.14], [-4.771, 8.338, -10.118], [1.575, 3.257, -10.129], [-1.56, 3.236, -10.108], [-4.772, 3.312, -10.032], [-4.838, 5.255, -10.032], [0.009, 5.838, -9.324], [-3.171, 5.83, -9.197], [-3.166, 2.594, -9.21], [0.049, 0.623, -9.155], [-6.407, 7.775, -9.185], [-3.173, 7.775, -9.145], [-6.449, 5.828, -9.152], [0.018, 2.579, -9.15], [0.0, 5.204, -7.405], [-3.18, 5.174, -7.351], [-3.183, 3.218, -7.374], [-6.367, 10.373, -7.324], [-6.382, 8.419, -7.361], [0.006, 3.249, -7.353], [-6.402, 5.187, -7.316], [-3.193, 8.427, -7.336], [1.586, 5.834, -6.46], [-1.584, 5.829, -6.462], [-4.781, 5.821, -6.446], [-7.981, 5.837, -6.41], [-1.591, 2.595, -6.433], [-1.588, 7.786, -6.43], [-4.787, 7.775, -6.426], [-7.974, 7.792, -6.418], [-1.59, 5.196, -4.6], [-1.595, 3.239, -4.607], [1.59, 5.2, -4.599], [1.594, 3.245, -4.598], [-4.781, 5.193, -4.591], [-4.781, 3.236, -4.604], [-7.972, 5.191, -4.577], [-4.785, 8.429, -4.602], [-3.188, 2.599, -3.682], [0.0, 5.836, -3.682], [0.0, 2.599, -3.682], [0.0, 0.642, -3.682], [-3.188, 7.792, -3.682], [-3.188, 5.836, -3.682], [-6.377, 7.792, -3.682], [-6.377, 5.836, -3.682], [0.0, 5.196, -1.841], [0.0, 3.239, -1.841], [0.0, 0.002, -1.841], [-6.377, 8.433, -1.841], [-3.188, 5.196, -1.841], [-3.188, 3.239, -1.841], [-6.377, 5.196, -1.841], [-3.188, 8.433, -1.841], [-1.594, 2.599, -0.92], [1.594, 5.836, -0.92], [1.594, 2.599, -0.92], [-7.971, 5.836, -0.92], [-4.783, 2.599, -0.92], [-1.594, 5.836, -0.92], [-4.783, 7.792, -0.92], [-4.783, 5.836, -0.92], [1.594, 5.196, 0.92], [1.594, 3.239, 0.92], [-7.971, 5.196, 0.92], [-4.783, 8.433, 0.92], [-1.594, 5.196, 0.92], [-1.594, 3.239, 0.92], [-4.783, 5.196, 0.92], [-4.783, 3.239, 0.92], [0.0, 2.599, 1.841], [0.0, 0.642, 1.841], [-6.377, 7.792, 1.841], [-6.377, 5.836, 1.841], [-3.188, 2.599, 1.841], [0.0, 5.836, 1.841], [-3.188, 7.792, 1.841], [-3.188, 5.836, 1.841], [0.0, 0.002, 3.682], [-6.377, 8.433, 3.682], [-6.377, 5.196, 3.682], [-3.188, 8.433, 3.682], [0.0, 5.196, 3.682], [0.0, 3.239, 3.682], [-3.188, 5.196, 3.682], [-3.188, 3.239, 3.682], [1.598, 2.594, 4.586], [-7.969, 5.832, 4.615], [-4.782, 7.796, 4.595], [-4.787, 5.838, 4.61], [-1.592, 2.602, 4.588], [1.594, 5.841, 4.595], [-4.785, 2.598, 4.586], [-1.598, 5.836, 4.606], [1.598, 5.194, 6.414], [-1.606, 5.197, 6.436], [-4.795, 5.199, 6.44], [-7.962, 5.195, 6.451], [1.614, 3.24, 6.426], [-4.79, 3.242, 6.428], [-1.584, 3.243, 6.44], [-4.783, 8.435, 6.446], [0.004, 5.834, 7.341], [-0.009, 0.65, 7.352], [-3.19, 2.593, 7.31], [0.028, 2.603, 7.329], [-3.188, 7.799, 7.346], [-3.206, 5.839, 7.374], [-6.373, 7.789, 7.356], [-6.374, 5.831, 7.419], [0.006, 5.193, 9.157], [3.157, 5.217, 9.169], [0.077, 3.244, 9.172], [-3.22, 3.218, 9.152], [-3.243, 5.17, 9.193], [-6.365, 8.458, 9.195], [-3.161, 8.439, 9.204], [-6.36, 5.2, 9.273], [-1.565, 2.666, 10.046], [-1.621, 5.722, 10.091], [-8.01, 5.857, 10.113], [-1.584, 7.71, 10.095], [1.558, 5.922, 10.123], [-4.765, 7.871, 10.134], [-4.78, 5.879, 10.221], [-7.939, 7.859, 10.229], [-1.551, 4.505, 11.681], [-8.307, 5.304, 11.908], [1.653, 5.588, 12.042], [-4.577, 6.061, 12.179], [-6.836, 8.628, 12.381], [-4.653, 2.633, 12.488], [-3.974, 8.399, 12.595], [0.168, 2.229, 12.897], [-3.207, 4.468, 13.498], [-0.454, 5.73, 13.455], [-6.643, 6.081, 13.548], [-2.089, 2.385, 14.339], [-5.588, 4.079, 14.517], [-8.814, 6.029, 14.833], [-5.604, 7.754, 15.119], [0.688, 4.01, 14.99], [-2.307, 5.969, 15.276], [-3.369, 7.909, 16.327], [-6.768, 9.629, 16.218], [-0.008, 6.185, 16.295], [-6.876, 5.629, 16.423], [-0.586, 2.231, 16.426], [-3.688, 3.942, 16.335], [-4.589, 5.972, 17.419], [-7.839, 7.677, 17.451], [-1.41, 4.318, 17.421], [-4.618, 9.363, 18.18], [1.702, 5.941, 18.255], [-1.366, 7.681, 18.133], [-3.613, 7.37, 19.307], [-6.87, 9.1, 19.25], [-0.568, 5.667, 19.347], [-6.462, 6.198, 19.246], [-0.157, 2.746, 19.307], [-3.297, 4.505, 19.266], [-5.614, 4.118, 20.372], [-8.741, 5.919, 20.349], [-2.428, 2.465, 20.421], [-5.512, 7.635, 21.093], [0.809, 4.132, 21.139], [-2.51, 5.986, 21.217], [-3.402, 7.976, 22.601], [-6.451, 9.682, 22.134], [-0.137, 6.178, 22.218], [-6.729, 5.649, 22.143], [-0.524, 2.15, 22.303], [-3.82, 3.982, 22.124], [-4.651, 6.049, 23.588], [-7.78, 7.603, 23.238], [-1.474, 4.178, 23.222]]}, "structure_relaxed_in_r2scan": {"lattice_angstrom": [[3.188, 5.194, 0.0], [-9.565, 5.194, 0.0], [-0.396, 0.827, 38.27]], "species": ["Ge", "Ge", "Ge", "Pt", "Pt", "Pt", "Pt", "Pt", "Pt", "Ge", "Ge", "Ge", "Ge", "Ga", "Ga", "Ga", "N", "N", "N", "N", "Ga", "N", "N", "Ga", "N", "Ga", "Ga", "N", "Ga", "Ga", "Ga", "N", "Ga", "N", "N", "Ga", "N", "N", "N", "N", "N", "Ga", "Ga", "Ga", "Ga", "Ga", "N", "Ga", "N", "Ga", "N", "Ga", "N", "Ga", "N", "Ga", "N", "Ga", "N", "Ga", "N", "Ga", "N", "Ga", "N", "Ga", "N", "Ga", "N", "Ga", "N", "Ga", "N", "Ga", "N", "Ga", "N", "Ga", "N", "Ga", "N", "Ga", "N", "Ga", "N", "Ga", "N", "Ga", "N", "Ga", "N", "Ga", "N", "Ga", "N", "Ga", "N", "Ga", "N", "Ga", "N", "Ga", "N", "Ga", "N", "Ga", "N", "Ga", "N", "Ga", "Ga", "Ga", "Ga", "N", "N", "N", "N", "N", "N", "Ga", "Ga", "Ga", "N", "Ga", "N", "Ga", "Ga", "N", "N", "Ga", "N", "N", "Ga", "Ga", "N", "N", "Ga", "N", "Ga", "N", "Ga", "Ge", "Ge", "Ge", "Ge", "Pt", "Ge", "Pt", "Pt", "Pt", "Pt", "Pt", "Ge", "Ge", "Ge", "Ge", "Ge", "Ge", "Pt", "Pt", "Pt", "Pt", "Pt", "Pt", "Ge", "Ge", "Ge", "Ge", "Ge", "Ge", "Pt", "Pt", "Pt", "Pt", "Pt", "Pt", "Ge", "Ge", "Ge", "Ge", "Ge", "Ge", "Pt", "Pt", "Pt", "Pt", "Pt", "Pt", "Ge", "Ge", "Ge"], "cartesian_positions_angstrom": [[2.021, 5.106, -14.173], [-1.005, 6.746, -14.283], [-4.066, 8.914, -14.083], [-3.037, 3.531, -13.353], [-6.342, 8.269, -13.36], [-0.284, 4.631, -13.053], [-2.632, 6.224, -12.45], [-6.132, 5.343, -12.443], [0.113, 0.654, -12.201], [1.257, 2.88, -11.984], [-4.996, 3.241, -11.932], [-1.388, 2.62, -11.885], [-4.741, 7.342, -11.777], [-1.617, 5.249, -10.312], [-7.926, 5.158, -10.277], [1.698, 5.245, -10.145], [-4.772, 8.352, -10.103], [1.58, 3.295, -10.119], [-1.558, 3.256, -10.079], [-4.783, 3.323, -10.024], [-4.864, 5.273, -10.048], [0.012, 5.856, -9.326], [-3.182, 5.835, -9.198], [-3.174, 2.611, -9.218], [0.058, 0.645, -9.143], [-6.406, 7.785, -9.191], [-3.176, 7.779, -9.144], [-6.46, 5.843, -9.127], [0.026, 2.596, -9.147], [0.002, 5.213, -7.419], [-3.184, 5.181, -7.366], [-3.184, 3.225, -7.366], [-6.364, 10.381, -7.33], [-6.382, 8.429, -7.353], [0.009, 3.26, -7.341], [-6.407, 5.192, -7.316], [-3.194, 8.432, -7.325], [1.584, 5.84, -6.458], [-1.584, 5.832, -6.465], [-4.781, 5.823, -6.439], [-7.983, 5.842, -6.398], [-1.592, 2.601, -6.438], [-1.589, 7.789, -6.434], [-4.789, 7.777, -6.429], [-7.971, 7.795, -6.419], [-1.59, 5.197, -4.609], [-1.594, 3.24, -4.602], [1.59, 5.201, -4.606], [1.595, 3.247, -4.592], [-4.781, 5.192, -4.595], [-4.781, 3.236, -4.599], [-7.973, 5.19, -4.578], [-4.785, 8.429, -4.596], [-3.188, 2.599, -3.682], [0.0, 5.836, -3.682], [0.0, 2.599, -3.682], [0.0, 0.642, -3.682], [-3.188, 7.792, -3.682], [-3.188, 5.836, -3.682], [-6.377, 7.792, -3.682], [-6.377, 5.836, -3.682], [0.0, 5.196, -1.841], [0.0, 3.239, -1.841], [0.0, 0.002, -1.841], [-6.377, 8.433, -1.841], [-3.188, 5.196, -1.841], [-3.188, 3.239, -1.841], [-6.377, 5.196, -1.841], [-3.188, 8.433, -1.841], [-1.594, 2.599, -0.92], [1.594, 5.836, -0.92], [1.594, 2.599, -0.92], [-7.971, 5.836, -0.92], [-4.783, 2.599, -0.92], [-1.594, 5.836, -0.92], [-4.783, 7.792, -0.92], [-4.783, 5.836, -0.92], [1.594, 5.196, 0.92], [1.594, 3.239, 0.92], [-7.971, 5.196, 0.92], [-4.783, 8.433, 0.92], [-1.594, 5.196, 0.92], [-1.594, 3.239, 0.92], [-4.783, 5.196, 0.92], [-4.783, 3.239, 0.92], [0.0, 2.599, 1.841], [0.0, 0.642, 1.841], [-6.377, 7.792, 1.841], [-6.377, 5.836, 1.841], [-3.188, 2.599, 1.841], [0.0, 5.836, 1.841], [-3.188, 7.792, 1.841], [-3.188, 5.836, 1.841], [0.0, 0.002, 3.682], [-6.377, 8.433, 3.682], [-6.377, 5.196, 3.682], [-3.188, 8.433, 3.682], [0.0, 5.196, 3.682], [0.0, 3.239, 3.682], [-3.188, 5.196, 3.682], [-3.188, 3.239, 3.682], [1.598, 2.594, 4.592], [-7.97, 5.832, 4.612], [-4.783, 7.796, 4.599], [-4.787, 5.839, 4.602], [-1.591, 2.602, 4.596], [1.595, 5.84, 4.592], [-4.784, 2.597, 4.59], [-1.596, 5.835, 4.601], [1.6, 5.193, 6.42], [-1.604, 5.193, 6.439], [-4.798, 5.196, 6.438], [-7.963, 5.194, 6.456], [1.617, 3.239, 6.426], [-4.784, 3.239, 6.424], [-1.578, 3.24, 6.442], [-4.78, 8.434, 6.441], [0.005, 5.835, 7.335], [-0.008, 0.651, 7.353], [-3.187, 2.594, 7.324], [0.034, 2.604, 7.346], [-3.184, 7.796, 7.347], [-3.208, 5.838, 7.354], [-6.369, 7.79, 7.367], [-6.376, 5.833, 7.407], [0.01, 5.198, 9.163], [3.155, 5.219, 9.182], [0.097, 3.25, 9.176], [-3.208, 3.22, 9.154], [-3.256, 5.172, 9.18], [-6.352, 8.463, 9.193], [-3.144, 8.439, 9.182], [-6.359, 5.194, 9.271], [-1.545, 2.683, 10.072], [-1.635, 5.73, 10.058], [-8.005, 5.851, 10.118], [-1.576, 7.71, 10.105], [1.558, 5.934, 10.12], [-4.743, 7.877, 10.137], [-4.787, 5.891, 10.188], [-7.918, 7.852, 10.247], [-1.591, 4.553, 11.662], [-8.299, 5.279, 11.913], [1.622, 5.594, 12.051], [-4.58, 6.05, 12.162], [-6.892, 8.632, 12.397], [-4.655, 2.636, 12.499], [-3.976, 8.383, 12.545], [0.149, 2.174, 12.856], [-3.207, 4.453, 13.466], [-0.446, 5.704, 13.433], [-6.63, 6.074, 13.55], [-2.09, 2.394, 14.353], [-5.605, 4.054, 14.516], [-8.81, 6.03, 14.815], [-5.615, 7.748, 15.118], [0.669, 4.056, 15.048], [-2.379, 5.959, 15.264], [-3.391, 7.926, 16.34], [-6.766, 9.642, 16.23], [-0.094, 6.236, 16.252], [-6.83, 5.658, 16.42], [-0.581, 2.234, 16.395], [-3.719, 3.95, 16.34], [-4.579, 5.967, 17.451], [-7.838, 7.678, 17.464], [-1.439, 4.318, 17.424], [-4.604, 9.381, 18.162], [1.711, 5.918, 18.195], [-1.382, 7.671, 18.157], [-3.64, 7.368, 19.305], [-6.831, 9.084, 19.26], [-0.517, 5.634, 19.311], [-6.452, 6.196, 19.258], [-0.179, 2.732, 19.298], [-3.317, 4.492, 19.298], [-5.633, 4.129, 20.42], [-8.745, 5.915, 20.342], [-2.442, 2.436, 20.402], [-5.557, 7.642, 21.11], [0.781, 4.139, 21.097], [-2.486, 5.972, 21.184], [-3.403, 7.991, 22.521], [-6.522, 9.68, 22.132], [-0.139, 6.174, 22.238], [-6.839, 5.675, 22.162], [-0.533, 2.156, 22.292], [-3.762, 3.938, 22.142], [-4.673, 6.032, 23.493], [-7.818, 7.648, 23.269], [-1.452, 4.189, 23.224]]}}, {"contact_face": "(010)", "contact_strains_percent": [0.5, -6.8], "area_angstrom2": 66.2, "formula": "Ga64Ge26N64Pt25", "electron_barrier_eV": 1.08, "hole_barrier_eV": 2.08, "interface_energy_J_per_m2": 1.34, "rough_electron_barriers_at_the_semiconductors_upper_and_lower_faces_from_the_field_in_its_middle_eV": [1.25, 0.9], "k_mesh": [4, 4, 1], "largest_force_eV_per_angstrom": 0.059, "relaxation_settled": true, "thickest_mixed_layer_angstrom": 0.0, "contact_atoms": 51, "contact_atoms_over_3.6_angstrom_from_the_semiconductors": 37, "structure_from_the_learned_potential": {"lattice_angstrom": [[3.188, 5.194, 0.0], [-9.565, 5.194, 0.0], [-3.287, 2.506, 35.289]], "species": ["Pt", "Pt", "Pt", "Ge", "Ge", "Ge", "Pt", "Ge", "Pt", "Ge", "Ge", "Ge", "Pt", "N", "N", "Ga", "Ga", "N", "Ga", "Ga", "N", "Ga", "N", "Ga", "Ga", "N", "N", "N", "Ga", "N", "N", "Ga", "Ga", "N", "Ga", "Ga", "N", "N", "N", "N", "N", "Ga", "Ga", "Ga", "Ga", "Ga", "N", "Ga", "N", "Ga", "N", "Ga", "N", "Ga", "N", "Ga", "N", "Ga", "N", "Ga", "N", "Ga", "N", "Ga", "N", "Ga", "N", "Ga", "N", "Ga", "N", "Ga", "N", "Ga", "N", "Ga", "N", "Ga", "N", "Ga", "N", "Ga", "N", "Ga", "N", "Ga", "N", "Ga", "N", "Ga", "N", "Ga", "N", "Ga", "N", "Ga", "N", "Ga", "N", "Ga", "N", "Ga", "N", "Ga", "N", "Ga", "N", "Ga", "N", "Ga", "Ga", "N", "Ga", "N", "Ga", "N", "N", "Ga", "N", "N", "Ga", "Ga", "Ga", "N", "N", "N", "Ga", "N", "Ga", "N", "N", "Ga", "Ga", "N", "N", "Ga", "Ga", "Ga", "N", "Ga", "N", "Pt", "Ge", "Ge", "Ge", "Pt", "Pt", "Pt", "Ge", "Ge", "Pt", "Ge", "Ge", "Pt", "Pt", "Pt", "Pt", "Ge", "Ge", "Pt", "Pt", "Ge", "Ge", "Ge", "Ge", "Pt", "Pt", "Ge", "Ge", "Pt", "Pt", "Pt", "Pt", "Ge", "Ge", "Pt", "Pt", "Ge", "Ge"], "cartesian_positions_angstrom": [[-2.885, 2.299, -13.832], [-3.607, 8.444, -13.749], [-6.488, 9.386, -13.75], [-7.606, 5.666, -13.752], [-3.28, 5.91, -13.489], [0.681, 3.426, -13.54], [-1.018, 5.615, -12.452], [1.653, 5.803, -12.467], [-5.392, 5.397, -12.432], [-4.776, 2.925, -12.12], [-1.458, 3.247, -12.029], [-5.26, 7.841, -11.974], [-7.685, 7.177, -11.903], [-4.825, 8.493, -10.204], [-4.773, 3.194, -10.155], [-7.944, 5.317, -10.176], [-1.584, 5.24, -10.09], [-1.6, 3.24, -10.113], [-4.794, 5.18, -10.085], [1.601, 5.136, -10.082], [1.598, 3.209, -10.065], [-3.221, 7.801, -9.257], [-3.201, 5.848, -9.222], [-3.181, 2.557, -9.213], [0.007, 2.572, -9.201], [0.002, 0.626, -9.187], [0.016, 5.817, -9.167], [-6.356, 5.838, -9.135], [-6.384, 7.805, -9.15], [-3.198, 8.415, -7.405], [-3.191, 3.236, -7.393], [-3.191, 5.194, -7.352], [-6.369, 10.388, -7.335], [-0.009, 3.225, -7.361], [0.004, 5.176, -7.325], [-6.379, 5.181, -7.321], [-6.367, 8.436, -7.33], [-1.599, 5.833, -6.447], [1.594, 5.832, -6.433], [-4.776, 5.826, -6.432], [-7.968, 5.835, -6.426], [-1.597, 7.789, -6.456], [-1.601, 2.594, -6.436], [-7.974, 7.79, -6.428], [-4.776, 7.782, -6.429], [-1.596, 5.197, -4.594], [-1.598, 3.24, -4.607], [1.596, 5.195, -4.589], [1.593, 3.24, -4.6], [-4.78, 5.19, -4.588], [-4.785, 3.233, -4.618], [-7.971, 5.193, -4.586], [-4.779, 8.43, -4.604], [-3.188, 2.599, -3.682], [0.0, 5.836, -3.682], [0.0, 2.599, -3.682], [0.0, 0.642, -3.682], [-3.188, 7.792, -3.682], [-3.188, 5.836, -3.682], [-6.377, 7.792, -3.682], [-6.377, 5.836, -3.682], [0.0, 5.196, -1.841], [0.0, 3.239, -1.841], [0.0, 0.002, -1.841], [-6.377, 8.433, -1.841], [-3.188, 5.196, -1.841], [-3.188, 3.239, -1.841], [-6.377, 5.196, -1.841], [-3.188, 8.433, -1.841], [-1.594, 2.599, -0.92], [1.594, 5.836, -0.92], [1.594, 2.599, -0.92], [-7.971, 5.836, -0.92], [-4.783, 2.599, -0.92], [-1.594, 5.836, -0.92], [-4.783, 7.792, -0.92], [-4.783, 5.836, -0.92], [1.594, 5.196, 0.92], [1.594, 3.239, 0.92], [-7.971, 5.196, 0.92], [-4.783, 8.433, 0.92], [-1.594, 5.196, 0.92], [-1.594, 3.239, 0.92], [-4.783, 5.196, 0.92], [-4.783, 3.239, 0.92], [0.0, 2.599, 1.841], [0.0, 0.642, 1.841], [-6.377, 7.792, 1.841], [-6.377, 5.836, 1.841], [-3.188, 2.599, 1.841], [0.0, 5.836, 1.841], [-3.188, 7.792, 1.841], [-3.188, 5.836, 1.841], [0.0, 0.002, 3.682], [-6.377, 8.433, 3.682], [-6.377, 5.196, 3.682], [-3.188, 8.433, 3.682], [0.0, 5.196, 3.682], [0.0, 3.239, 3.682], [-3.188, 5.196, 3.682], [-3.188, 3.239, 3.682], [1.599, 2.592, 4.593], [-7.974, 5.829, 4.621], [-4.783, 7.798, 4.605], [-4.788, 5.84, 4.604], [-1.593, 2.596, 4.58], [1.598, 5.833, 4.599], [-4.786, 2.603, 4.591], [-1.594, 5.842, 4.59], [-1.599, 5.201, 6.417], [1.604, 5.187, 6.426], [-1.585, 3.244, 6.41], [-4.795, 5.206, 6.442], [-4.794, 3.248, 6.429], [-7.97, 5.2, 6.467], [1.611, 3.232, 6.438], [-4.786, 8.438, 6.46], [-3.184, 2.604, 7.3], [0.011, 5.845, 7.315], [-3.188, 5.844, 7.332], [0.0, 2.596, 7.312], [-3.186, 7.794, 7.363], [-6.37, 7.793, 7.379], [-6.385, 5.836, 7.408], [-0.016, 0.638, 7.4], [-3.188, 3.231, 9.12], [-0.017, 5.226, 9.138], [0.018, 3.264, 9.129], [-3.211, 5.189, 9.169], [-3.171, 8.43, 9.225], [-6.379, 8.476, 9.243], [3.156, 5.224, 9.251], [-6.348, 5.177, 9.266], [-1.599, 5.784, 10.059], [-4.774, 5.878, 10.076], [-1.572, 7.719, 10.088], [-7.982, 7.831, 10.073], [-1.585, 2.725, 10.106], [-7.985, 5.864, 10.144], [-4.775, 7.813, 10.178], [1.539, 5.914, 10.204], [-1.408, 4.524, 11.917], [1.072, 5.29, 11.975], [-3.788, 3.333, 12.188], [-8.048, 5.648, 12.068], [-3.998, 5.782, 12.134], [0.949, 2.876, 12.444], [-4.239, 8.517, 12.496], [-6.451, 8.524, 13.497], [-5.933, 5.573, 13.542], [-0.033, 6.664, 13.822], [-2.52, 6.093, 13.957], [-1.197, 3.062, 13.834], [-0.417, 0.634, 13.809], [-5.302, 3.346, 14.294], [-1.387, 4.653, 15.775], [-6.28, 7.07, 15.557], [-8.381, 5.606, 15.738], [-3.42, 3.047, 15.862], [0.666, 2.824, 15.875], [-4.069, 5.44, 16.004], [1.129, 5.25, 15.681], [-3.907, 7.989, 15.855], [-1.06, 2.993, 17.73], [-5.928, 5.685, 17.702], [-4.849, 9.308, 17.764], [-0.03, 6.655, 17.727], [-7.302, 8.442, 17.769], [-2.492, 6.03, 17.786], [-0.607, 0.588, 17.706], [-5.347, 3.286, 17.875], [-1.378, 4.617, 19.558], [-6.202, 7.188, 19.659], [-8.136, 5.552, 19.906], [-3.554, 3.098, 19.669], [0.628, 2.725, 19.737], [-4.023, 5.507, 19.734], [1.076, 5.201, 19.704], [-3.802, 8.141, 19.839]]}, "structure_relaxed_in_r2scan": {"lattice_angstrom": [[3.188, 5.194, 0.0], [-9.565, 5.194, 0.0], [-3.284, 2.481, 35.196]], "species": ["Pt", "Pt", "Pt", "Ge", "Ge", "Ge", "Pt", "Ge", "Pt", "Ge", "Ge", "Ge", "Pt", "N", "N", "Ga", "Ga", "N", "Ga", "Ga", "N", "Ga", "N", "Ga", "Ga", "N", "N", "N", "Ga", "N", "N", "Ga", "Ga", "N", "Ga", "Ga", "N", "N", "N", "N", "N", "Ga", "Ga", "Ga", "Ga", "Ga", "N", "Ga", "N", "Ga", "N", "Ga", "N", "Ga", "N", "Ga", "N", "Ga", "N", "Ga", "N", "Ga", "N", "Ga", "N", "Ga", "N", "Ga", "N", "Ga", "N", "Ga", "N", "Ga", "N", "Ga", "N", "Ga", "N", "Ga", "N", "Ga", "N", "Ga", "N", "Ga", "N", "Ga", "N", "Ga", "N", "Ga", "N", "Ga", "N", "Ga", "N", "Ga", "N", "Ga", "N", "Ga", "N", "Ga", "N", "Ga", "N", "Ga", "N", "Ga", "Ga", "N", "Ga", "N", "Ga", "N", "N", "Ga", "N", "N", "Ga", "Ga", "Ga", "N", "N", "N", "Ga", "N", "Ga", "N", "N", "Ga", "Ga", "N", "N", "Ga", "Ga", "Ga", "N", "Ga", "N", "Pt", "Ge", "Ge", "Ge", "Pt", "Pt", "Pt", "Ge", "Ge", "Pt", "Ge", "Ge", "Pt", "Pt", "Pt", "Pt", "Ge", "Ge", "Pt", "Pt", "Ge", "Ge", "Ge", "Ge", "Pt", "Pt", "Ge", "Ge", "Pt", "Pt", "Pt", "Pt", "Ge", "Ge", "Pt", "Pt", "Ge", "Ge"], "cartesian_positions_angstrom": [[-2.859, 2.348, -13.798], [-3.62, 8.479, -13.722], [-6.5, 9.388, -13.742], [-7.628, 5.69, -13.749], [-3.293, 5.961, -13.41], [0.662, 3.438, -13.511], [-1.017, 5.639, -12.442], [1.62, 5.8, -12.499], [-5.417, 5.415, -12.417], [-4.78, 2.95, -12.132], [-1.435, 3.284, -12.029], [-5.284, 7.849, -11.97], [-7.722, 7.183, -11.886], [-4.828, 8.501, -10.202], [-4.77, 3.208, -10.151], [-7.944, 5.327, -10.18], [-1.58, 5.255, -10.09], [-1.591, 3.253, -10.112], [-4.792, 5.193, -10.089], [1.596, 5.144, -10.096], [1.601, 3.219, -10.042], [-3.219, 7.812, -9.266], [-3.198, 5.858, -9.216], [-3.182, 2.564, -9.22], [0.012, 2.576, -9.196], [-0.003, 0.63, -9.185], [0.019, 5.827, -9.156], [-6.354, 5.845, -9.128], [-6.382, 7.81, -9.152], [-3.197, 8.422, -7.401], [-3.187, 3.242, -7.39], [-3.189, 5.198, -7.359], [-6.37, 10.388, -7.343], [-0.009, 3.227, -7.349], [0.005, 5.178, -7.328], [-6.378, 5.185, -7.325], [-6.363, 8.438, -7.322], [-1.598, 5.835, -6.443], [1.596, 5.833, -6.429], [-4.773, 5.828, -6.43], [-7.97, 5.836, -6.424], [-1.597, 7.79, -6.462], [-1.602, 2.593, -6.438], [-7.972, 7.79, -6.43], [-4.772, 7.783, -6.431], [-1.596, 5.197, -4.596], [-1.598, 3.241, -4.602], [1.596, 5.194, -4.59], [1.593, 3.24, -4.596], [-4.78, 5.19, -4.591], [-4.784, 3.234, -4.617], [-7.972, 5.193, -4.589], [-4.778, 8.432, -4.599], [-3.188, 2.599, -3.682], [0.0, 5.836, -3.682], [0.0, 2.599, -3.682], [0.0, 0.642, -3.682], [-3.188, 7.792, -3.682], [-3.188, 5.836, -3.682], [-6.377, 7.792, -3.682], [-6.377, 5.836, -3.682], [0.0, 5.196, -1.841], [0.0, 3.239, -1.841], [0.0, 0.002, -1.841], [-6.377, 8.433, -1.841], [-3.188, 5.196, -1.841], [-3.188, 3.239, -1.841], [-6.377, 5.196, -1.841], [-3.188, 8.433, -1.841], [-1.594, 2.599, -0.92], [1.594, 5.836, -0.92], [1.594, 2.599, -0.92], [-7.971, 5.836, -0.92], [-4.783, 2.599, -0.92], [-1.594, 5.836, -0.92], [-4.783, 7.792, -0.92], [-4.783, 5.836, -0.92], [1.594, 5.196, 0.92], [1.594, 3.239, 0.92], [-7.971, 5.196, 0.92], [-4.783, 8.433, 0.92], [-1.594, 5.196, 0.92], [-1.594, 3.239, 0.92], [-4.783, 5.196, 0.92], [-4.783, 3.239, 0.92], [0.0, 2.599, 1.841], [0.0, 0.642, 1.841], [-6.377, 7.792, 1.841], [-6.377, 5.836, 1.841], [-3.188, 2.599, 1.841], [0.0, 5.836, 1.841], [-3.188, 7.792, 1.841], [-3.188, 5.836, 1.841], [0.0, 0.002, 3.682], [-6.377, 8.433, 3.682], [-6.377, 5.196, 3.682], [-3.188, 8.433, 3.682], [0.0, 5.196, 3.682], [0.0, 3.239, 3.682], [-3.188, 5.196, 3.682], [-3.188, 3.239, 3.682], [1.6, 2.592, 4.598], [-7.974, 5.828, 4.619], [-4.783, 7.797, 4.611], [-4.788, 5.84, 4.6], [-1.592, 2.594, 4.582], [1.6, 5.832, 4.594], [-4.787, 2.601, 4.595], [-1.592, 5.841, 4.584], [-1.594, 5.196, 6.418], [1.609, 5.183, 6.43], [-1.581, 3.242, 6.405], [-4.794, 5.203, 6.445], [-4.792, 3.246, 6.427], [-7.969, 5.196, 6.475], [1.615, 3.228, 6.439], [-4.783, 8.434, 6.464], [-3.18, 2.598, 7.302], [0.016, 5.839, 7.309], [-3.185, 5.841, 7.321], [0.001, 2.591, 7.319], [-3.18, 7.789, 7.372], [-6.368, 7.788, 7.39], [-6.382, 5.833, 7.407], [-0.014, 0.636, 7.405], [-3.182, 3.226, 9.109], [-0.014, 5.22, 9.142], [0.022, 3.258, 9.127], [-3.204, 5.181, 9.166], [-3.16, 8.424, 9.23], [-6.373, 8.472, 9.249], [3.158, 5.22, 9.27], [-6.339, 5.17, 9.272], [-1.596, 5.775, 10.044], [-4.759, 5.874, 10.07], [-1.555, 7.707, 10.099], [-7.981, 7.822, 10.077], [-1.587, 2.729, 10.115], [-7.974, 5.859, 10.14], [-4.766, 7.803, 10.181], [1.534, 5.915, 10.211], [-1.414, 4.508, 11.922], [1.041, 5.285, 11.982], [-3.777, 3.325, 12.198], [-8.051, 5.646, 12.078], [-3.996, 5.804, 12.134], [0.929, 2.857, 12.436], [-4.275, 8.508, 12.505], [-6.487, 8.519, 13.46], [-5.918, 5.639, 13.581], [-0.055, 6.669, 13.877], [-2.522, 6.137, 13.946], [-1.221, 3.045, 13.834], [-0.422, 0.636, 13.777], [-5.295, 3.402, 14.248], [-1.374, 4.663, 15.765], [-6.292, 7.1, 15.57], [-8.41, 5.618, 15.728], [-3.441, 3.078, 15.864], [0.662, 2.828, 15.81], [-4.068, 5.458, 15.969], [1.138, 5.248, 15.645], [-3.915, 8.012, 15.8], [-1.091, 2.997, 17.666], [-5.926, 5.717, 17.679], [-4.886, 9.309, 17.735], [-0.08, 6.662, 17.715], [-7.324, 8.456, 17.732], [-2.529, 6.067, 17.754], [-0.635, 0.617, 17.652], [-5.367, 3.328, 17.826], [-1.386, 4.622, 19.479], [-6.216, 7.179, 19.65], [-8.174, 5.568, 19.842], [-3.539, 3.118, 19.617], [0.632, 2.737, 19.675], [-4.048, 5.521, 19.687], [1.068, 5.202, 19.632], [-3.836, 8.173, 19.772]]}}, {"contact_face": "(001)", "contact_strains_percent": [6.3, -3.2], "area_angstrom2": 66.2, "formula": "Ga64Ge32N64Pt30", "electron_barrier_eV": 1.15, "hole_barrier_eV": 2.0, "interface_energy_J_per_m2": 1.58, "rough_electron_barriers_at_the_semiconductors_upper_and_lower_faces_from_the_field_in_its_middle_eV": [1.35, 0.95], "k_mesh": [4, 4, 1], "largest_force_eV_per_angstrom": 0.07, "relaxation_settled": true, "thickest_mixed_layer_angstrom": 0.0, "contact_atoms": 62, "contact_atoms_over_3.6_angstrom_from_the_semiconductors": 44, "structure_from_the_learned_potential": {"lattice_angstrom": [[3.188, 5.194, 0.0], [-9.565, 5.194, 0.0], [4.552, -0.43, 38.266]], "species": ["Ge", "Ge", "Ge", "Pt", "Pt", "Pt", "Pt", "Pt", "Ge", "Pt", "Ge", "Ge", "Ge", "Ge", "Ga", "N", "Ga", "N", "Ga", "N", "Ga", "N", "N", "Ga", "Ga", "N", "N", "N", "Ga", "Ga", "Ga", "N", "N", "Ga", "Ga", "Ga", "N", "N", "N", "N", "N", "N", "Ga", "Ga", "Ga", "Ga", "Ga", "N", "Ga", "N", "Ga", "N", "Ga", "N", "Ga", "N", "Ga", "N", "Ga", "N", "Ga", "N", "Ga", "N", "Ga", "N", "Ga", "N", "Ga", "N", "Ga", "N", "Ga", "N", "Ga", "N", "Ga", "N", "Ga", "N", "Ga", "N", "Ga", "N", "Ga", "N", "Ga", "N", "Ga", "N", "Ga", "N", "Ga", "N", "Ga", "N", "Ga", "N", "Ga", "N", "Ga", "N", "Ga", "N", "Ga", "N", "Ga", "N", "Ga", "N", "Ga", "Ga", "Ga", "Ga", "N", "N", "N", "N", "N", "N", "N", "Ga", "Ga", "N", "Ga", "Ga", "Ga", "Ga", "N", "Ga", "N", "N", "Ga", "N", "N", "N", "N", "Ga", "Ga", "N", "Ga", "Ga", "Ge", "Ge", "Ge", "Pt", "Pt", "Pt", "Pt", "Pt", "Pt", "Ge", "Ge", "Ge", "Ge", "Ge", "Ge", "Pt", "Pt", "Pt", "Pt", "Pt", "Pt", "Ge", "Ge", "Ge", "Ge", "Ge", "Ge", "Pt", "Pt", "Pt", "Pt", "Pt", "Pt", "Ge", "Ge", "Ge", "Ge", "Ge", "Ge", "Pt", "Pt", "Pt", "Pt", "Pt", "Pt", "Ge", "Ge", "Ge"], "cartesian_positions_angstrom": [[-2.882, 3.447, -14.498], [-6.143, 4.843, -14.478], [0.393, 1.476, -14.445], [-5.374, 9.318, -13.928], [-2.671, 7.512, -13.679], [-0.645, 3.5, -13.325], [-7.075, 6.527, -12.889], [-4.303, 5.17, -12.781], [-1.848, 5.49, -12.417], [-0.505, 0.431, -12.248], [-4.859, 7.627, -12.174], [1.533, 3.447, -12.055], [-4.321, 2.878, -11.841], [-1.9, 2.335, -11.633], [-7.997, 5.251, -10.424], [-4.773, 8.391, -10.339], [-4.756, 5.185, -10.216], [1.552, 3.321, -10.094], [-1.6, 5.159, -10.019], [-4.774, 3.202, -10.02], [1.648, 5.263, -9.968], [-1.627, 3.185, -9.938], [-6.392, 5.817, -9.344], [-6.374, 7.78, -9.31], [-3.24, 7.772, -9.247], [-3.223, 5.824, -9.177], [0.106, 0.638, -9.154], [-0.007, 5.828, -9.132], [0.04, 2.579, -9.141], [-3.228, 2.573, -9.026], [-6.389, 5.198, -7.438], [-6.37, 8.402, -7.436], [-3.211, 8.43, -7.413], [-6.334, 10.36, -7.337], [-3.208, 5.203, -7.323], [0.002, 5.171, -7.286], [0.011, 3.228, -7.32], [-3.199, 3.251, -7.258], [-4.814, 5.832, -6.462], [-7.943, 5.824, -6.445], [1.619, 5.822, -6.437], [-1.605, 5.842, -6.429], [-4.793, 7.786, -6.462], [-7.944, 7.776, -6.44], [-1.634, 7.799, -6.416], [-1.581, 2.584, -6.4], [-1.597, 5.195, -4.581], [-1.591, 3.241, -4.585], [1.6, 5.187, -4.585], [1.601, 3.233, -4.61], [-4.791, 5.202, -4.601], [-4.793, 3.246, -4.595], [-7.962, 5.19, -4.596], [-4.785, 8.426, -4.623], [-3.188, 2.599, -3.682], [0.0, 5.836, -3.682], [0.0, 2.599, -3.682], [0.0, 0.642, -3.682], [-3.188, 7.792, -3.682], [-3.188, 5.836, -3.682], [-6.377, 7.792, -3.682], [-6.377, 5.836, -3.682], [0.0, 5.196, -1.841], [0.0, 3.239, -1.841], [0.0, 0.002, -1.841], [-6.377, 8.433, -1.841], [-3.188, 5.196, -1.841], [-3.188, 3.239, -1.841], [-6.377, 5.196, -1.841], [-3.188, 8.433, -1.841], [-1.594, 2.599, -0.92], [1.594, 5.836, -0.92], [1.594, 2.599, -0.92], [-7.971, 5.836, -0.92], [-4.783, 2.599, -0.92], [-1.594, 5.836, -0.92], [-4.783, 7.792, -0.92], [-4.783, 5.836, -0.92], [1.594, 5.196, 0.92], [1.594, 3.239, 0.92], [-7.971, 5.196, 0.92], [-4.783, 8.433, 0.92], [-1.594, 5.196, 0.92], [-1.594, 3.239, 0.92], [-4.783, 5.196, 0.92], [-4.783, 3.239, 0.92], [0.0, 2.599, 1.841], [0.0, 0.642, 1.841], [-6.377, 7.792, 1.841], [-6.377, 5.836, 1.841], [-3.188, 2.599, 1.841], [0.0, 5.836, 1.841], [-3.188, 7.792, 1.841], [-3.188, 5.836, 1.841], [0.0, 0.002, 3.682], [-6.377, 8.433, 3.682], [-6.377, 5.196, 3.682], [-3.188, 8.433, 3.682], [0.0, 5.196, 3.682], [0.0, 3.239, 3.682], [-3.188, 5.196, 3.682], [-3.188, 3.239, 3.682], [1.596, 2.596, 4.594], [-7.973, 5.833, 4.604], [-4.781, 7.796, 4.605], [-4.784, 5.84, 4.599], [-1.593, 2.595, 4.591], [1.598, 5.836, 4.598], [-4.786, 2.605, 4.597], [-1.597, 5.843, 4.583], [-1.605, 5.193, 6.4], [1.613, 5.193, 6.429], [-4.79, 5.21, 6.433], [-7.971, 5.197, 6.442], [1.598, 3.24, 6.436], [-1.591, 3.237, 6.439], [-4.79, 3.252, 6.445], [-4.776, 8.435, 6.459], [-0.009, 5.843, 7.29], [-3.181, 5.844, 7.337], [-6.382, 5.845, 7.356], [0.012, 2.58, 7.338], [-3.196, 2.601, 7.334], [0.006, 0.634, 7.383], [-6.379, 7.804, 7.367], [-3.181, 7.804, 7.386], [-0.037, 5.156, 9.067], [-3.195, 5.179, 9.149], [0.012, 3.221, 9.185], [-6.395, 5.23, 9.199], [-6.399, 8.469, 9.198], [-3.206, 3.225, 9.192], [-6.332, 10.402, 9.257], [-3.157, 8.464, 9.252], [-4.755, 5.945, 9.974], [1.531, 5.829, 9.996], [-1.599, 5.776, 10.071], [-1.594, 2.592, 10.057], [-4.798, 7.931, 10.137], [-7.936, 5.847, 10.185], [-7.962, 7.794, 10.202], [-1.586, 7.795, 10.239], [1.064, 5.427, 11.797], [-4.866, 5.725, 11.836], [-1.406, 4.974, 11.845], [-7.403, 5.68, 12.433], [-4.228, 3.494, 12.546], [1.742, 3.277, 12.607], [-5.152, 7.999, 12.628], [-1.096, 2.418, 12.578], [-2.798, 6.349, 13.29], [-0.014, 0.246, 13.542], [-6.364, 3.737, 13.72], [-3.094, 1.97, 14.012], [-6.796, 6.54, 14.678], [-3.522, 4.635, 14.875], [0.029, 3.426, 14.636], [-4.432, 7.381, 15.448], [2.478, 3.854, 15.393], [-0.993, 5.589, 15.489], [-5.717, 4.658, 16.101], [0.627, 1.37, 16.105], [-2.114, 2.953, 16.13], [-5.089, 9.28, 16.88], [1.267, 5.662, 16.72], [-2.166, 7.392, 16.748], [-4.77, 6.322, 17.758], [1.732, 2.888, 17.756], [-1.48, 4.626, 17.856], [-7.25, 5.624, 18.522], [-0.907, 2.071, 18.487], [-4.161, 3.725, 18.378], [-5.718, 8.188, 19.163], [0.686, 4.71, 19.131], [-2.681, 6.407, 19.148], [-6.268, 3.713, 19.818], [0.175, 0.334, 19.857], [-3.09, 1.97, 19.761], [-6.735, 6.58, 20.927], [-0.342, 3.125, 20.758], [-3.505, 4.746, 20.782], [-4.213, 7.416, 21.524], [2.502, 3.907, 21.495], [-0.991, 5.588, 21.417], [-5.632, 4.655, 22.135], [0.608, 1.372, 22.254], [-2.456, 2.839, 22.085], [-4.873, 9.505, 22.953], [1.12, 5.539, 22.8], [-2.055, 7.291, 22.91]]}, "structure_relaxed_in_r2scan": {"lattice_angstrom": [[3.188, 5.194, 0.0], [-9.565, 5.194, 0.0], [4.553, -0.445, 38.288]], "species": ["Ge", "Ge", "Ge", "Pt", "Pt", "Pt", "Pt", "Pt", "Ge", "Pt", "Ge", "Ge", "Ge", "Ge", "Ga", "N", "Ga", "N", "Ga", "N", "Ga", "N", "N", "Ga", "Ga", "N", "N", "N", "Ga", "Ga", "Ga", "N", "N", "Ga", "Ga", "Ga", "N", "N", "N", "N", "N", "N", "Ga", "Ga", "Ga", "Ga", "Ga", "N", "Ga", "N", "Ga", "N", "Ga", "N", "Ga", "N", "Ga", "N", "Ga", "N", "Ga", "N", "Ga", "N", "Ga", "N", "Ga", "N", "Ga", "N", "Ga", "N", "Ga", "N", "Ga", "N", "Ga", "N", "Ga", "N", "Ga", "N", "Ga", "N", "Ga", "N", "Ga", "N", "Ga", "N", "Ga", "N", "Ga", "N", "Ga", "N", "Ga", "N", "Ga", "N", "Ga", "N", "Ga", "N", "Ga", "N", "Ga", "N", "Ga", "N", "Ga", "Ga", "Ga", "Ga", "N", "N", "N", "N", "N", "N", "N", "Ga", "Ga", "N", "Ga", "Ga", "Ga", "Ga", "N", "Ga", "N", "N", "Ga", "N", "N", "N", "N", "Ga", "Ga", "N", "Ga", "Ga", "Ge", "Ge", "Ge", "Pt", "Pt", "Pt", "Pt", "Pt", "Pt", "Ge", "Ge", "Ge", "Ge", "Ge", "Ge", "Pt", "Pt", "Pt", "Pt", "Pt", "Pt", "Ge", "Ge", "Ge", "Ge", "Ge", "Ge", "Pt", "Pt", "Pt", "Pt", "Pt", "Pt", "Ge", "Ge", "Ge", "Ge", "Ge", "Ge", "Pt", "Pt", "Pt", "Pt", "Pt", "Pt", "Ge", "Ge", "Ge"], "cartesian_positions_angstrom": [[-2.901, 3.466, -14.537], [-6.128, 4.889, -14.474], [0.418, 1.48, -14.453], [-5.375, 9.35, -13.925], [-2.669, 7.558, -13.694], [-0.66, 3.485, -13.359], [-7.125, 6.427, -12.745], [-4.286, 5.221, -12.737], [-1.832, 5.502, -12.436], [-0.666, 0.357, -12.31], [-4.94, 7.653, -12.176], [1.483, 3.363, -12.0], [-4.319, 2.908, -11.852], [-1.902, 2.35, -11.66], [-7.954, 5.287, -10.448], [-4.782, 8.414, -10.353], [-4.745, 5.192, -10.2], [1.539, 3.33, -10.052], [-1.594, 5.18, -10.033], [-4.777, 3.214, -10.018], [1.658, 5.274, -9.994], [-1.632, 3.192, -9.945], [-6.367, 5.829, -9.31], [-6.372, 7.789, -9.306], [-3.243, 7.78, -9.259], [-3.21, 5.832, -9.167], [0.123, 0.65, -9.175], [0.003, 5.835, -9.13], [0.026, 2.583, -9.13], [-3.23, 2.581, -9.029], [-6.381, 5.202, -7.436], [-6.366, 8.413, -7.429], [-3.212, 8.434, -7.412], [-6.326, 10.369, -7.36], [-3.204, 5.208, -7.325], [0.006, 5.177, -7.297], [0.005, 3.233, -7.308], [-3.199, 3.255, -7.254], [-4.808, 5.835, -6.45], [-7.94, 5.828, -6.444], [1.625, 5.824, -6.44], [-1.6, 5.843, -6.425], [-4.791, 7.79, -6.462], [-7.943, 7.781, -6.444], [-1.635, 7.8, -6.42], [-1.584, 2.585, -6.397], [-1.597, 5.196, -4.585], [-1.592, 3.242, -4.58], [1.602, 5.189, -4.592], [1.602, 3.234, -4.608], [-4.791, 5.202, -4.602], [-4.793, 3.245, -4.593], [-7.963, 5.193, -4.602], [-4.785, 8.429, -4.618], [-3.188, 2.599, -3.682], [0.0, 5.836, -3.682], [0.0, 2.599, -3.682], [0.0, 0.642, -3.682], [-3.188, 7.792, -3.682], [-3.188, 5.836, -3.682], [-6.377, 7.792, -3.682], [-6.377, 5.836, -3.682], [0.0, 5.196, -1.841], [0.0, 3.239, -1.841], [0.0, 0.002, -1.841], [-6.377, 8.433, -1.841], [-3.188, 5.196, -1.841], [-3.188, 3.239, -1.841], [-6.377, 5.196, -1.841], [-3.188, 8.433, -1.841], [-1.594, 2.599, -0.92], [1.594, 5.836, -0.92], [1.594, 2.599, -0.92], [-7.971, 5.836, -0.92], [-4.783, 2.599, -0.92], [-1.594, 5.836, -0.92], [-4.783, 7.792, -0.92], [-4.783, 5.836, -0.92], [1.594, 5.196, 0.92], [1.594, 3.239, 0.92], [-7.971, 5.196, 0.92], [-4.783, 8.433, 0.92], [-1.594, 5.196, 0.92], [-1.594, 3.239, 0.92], [-4.783, 5.196, 0.92], [-4.783, 3.239, 0.92], [0.0, 2.599, 1.841], [0.0, 0.642, 1.841], [-6.377, 7.792, 1.841], [-6.377, 5.836, 1.841], [-3.188, 2.599, 1.841], [0.0, 5.836, 1.841], [-3.188, 7.792, 1.841], [-3.188, 5.836, 1.841], [0.0, 0.002, 3.682], [-6.377, 8.433, 3.682], [-6.377, 5.196, 3.682], [-3.188, 8.433, 3.682], [0.0, 5.196, 3.682], [0.0, 3.239, 3.682], [-3.188, 5.196, 3.682], [-3.188, 3.239, 3.682], [1.596, 2.596, 4.598], [-7.973, 5.834, 4.6], [-4.781, 7.796, 4.609], [-4.783, 5.84, 4.593], [-1.594, 2.595, 4.595], [1.598, 5.836, 4.592], [-4.786, 2.604, 4.602], [-1.596, 5.843, 4.579], [-1.604, 5.193, 6.402], [1.612, 5.191, 6.428], [-4.79, 5.208, 6.432], [-7.972, 5.198, 6.445], [1.596, 3.239, 6.434], [-1.594, 3.238, 6.434], [-4.793, 3.249, 6.445], [-4.776, 8.435, 6.456], [-0.006, 5.844, 7.288], [-3.181, 5.845, 7.329], [-6.379, 5.847, 7.344], [0.007, 2.58, 7.343], [-3.197, 2.602, 7.341], [0.001, 0.635, 7.375], [-6.379, 7.804, 7.371], [-3.186, 7.802, 7.394], [-0.03, 5.167, 9.076], [-3.193, 5.186, 9.15], [0.006, 3.228, 9.178], [-6.39, 5.233, 9.197], [-6.405, 8.469, 9.198], [-3.205, 3.234, 9.184], [-6.34, 10.402, 9.255], [-3.167, 8.469, 9.254], [-4.754, 5.965, 9.966], [1.535, 5.836, 10.01], [-1.595, 5.788, 10.061], [-1.599, 2.608, 10.08], [-4.81, 7.947, 10.157], [-7.939, 5.845, 10.146], [-7.972, 7.779, 10.183], [-1.589, 7.811, 10.232], [1.118, 5.426, 11.835], [-4.832, 5.724, 11.825], [-1.358, 5.0, 11.847], [-7.369, 5.66, 12.423], [-4.314, 3.486, 12.557], [1.674, 3.213, 12.578], [-5.248, 7.987, 12.66], [-1.108, 2.454, 12.583], [-2.785, 6.357, 13.264], [0.027, 0.289, 13.592], [-6.424, 3.724, 13.741], [-3.141, 1.933, 13.96], [-6.758, 6.568, 14.656], [-3.524, 4.653, 14.844], [0.03, 3.43, 14.642], [-4.357, 7.354, 15.481], [2.484, 3.844, 15.364], [-0.958, 5.584, 15.512], [-5.716, 4.693, 16.093], [0.663, 1.388, 16.104], [-2.168, 2.96, 16.105], [-5.08, 9.285, 16.841], [1.31, 5.674, 16.728], [-2.132, 7.394, 16.761], [-4.725, 6.31, 17.782], [1.745, 2.892, 17.756], [-1.468, 4.588, 17.832], [-7.242, 5.585, 18.54], [-0.93, 2.098, 18.489], [-4.25, 3.746, 18.437], [-5.706, 8.179, 19.139], [0.673, 4.691, 19.126], [-2.607, 6.346, 19.158], [-6.312, 3.679, 19.854], [0.174, 0.336, 19.818], [-3.111, 1.973, 19.774], [-6.693, 6.572, 20.893], [-0.331, 3.12, 20.774], [-3.492, 4.744, 20.805], [-4.228, 7.362, 21.493], [2.468, 3.935, 21.449], [-0.957, 5.592, 21.479], [-5.633, 4.636, 22.148], [0.696, 1.366, 22.209], [-2.445, 2.859, 22.089], [-4.91, 9.441, 22.921], [1.162, 5.557, 22.815], [-2.073, 7.311, 22.938]]}}, {"contact_face": "(100)", "contact_strains_percent": [4.1, -6.8], "area_angstrom2": 66.2, "formula": "Ga64Ge28N64Pt24", "electron_barrier_eV": 0.71, "hole_barrier_eV": 2.44, "interface_energy_J_per_m2": 1.48, "k_mesh": [4, 4, 1], "largest_force_eV_per_angstrom": 0.093, "relaxation_settled": true, "thickest_mixed_layer_angstrom": 0.0, "contact_atoms": 52, "contact_atoms_over_3.6_angstrom_from_the_semiconductors": 34, "structure_from_the_learned_potential": {"lattice_angstrom": [[6.377, 0.0, 0.0], [0.0, 10.388, 0.0], [3.121, -2.593, 35.761]], "species": ["Ge", "Ge", "Ge", "Pt", "Pt", "Pt", "Pt", "Pt", "Ge", "Pt", "Ge", "Ge", "Ge", "Ge", "Ga", "N", "Ga", "N", "N", "N", "Ga", "Ga", "Ga", "N", "Ga", "N", "N", "Ga", "N", "Ga", "N", "N", "Ga", "Ga", "Ga", "N", "N", "Ga", "N", "N", "N", "N", "Ga", "Ga", "Ga", "Ga", "Ga", "N", "Ga", "N", "Ga", "N", "Ga", "N", "Ga", "N", "Ga", "N", "Ga", "N", "Ga", "N", "Ga", "N", "Ga", "N", "Ga", "N", "Ga", "N", "Ga", "N", "Ga", "N", "Ga", "N", "Ga", "N", "Ga", "N", "Ga", "N", "Ga", "N", "Ga", "N", "Ga", "N", "Ga", "N", "Ga", "N", "Ga", "N", "Ga", "N", "Ga", "N", "Ga", "N", "Ga", "N", "Ga", "N", "Ga", "N", "Ga", "N", "Ga", "N", "Ga", "Ga", "Ga", "N", "Ga", "N", "N", "N", "Ga", "N", "Ga", "N", "Ga", "Ga", "N", "N", "Ga", "N", "N", "Ga", "N", "N", "Ga", "Ga", "Ga", "Ga", "N", "N", "N", "Ga", "N", "Ga", "Ge", "Ge", "Ge", "Ge", "Pt", "Pt", "Ge", "Pt", "Pt", "Pt", "Pt", "Ge", "Ge", "Ge", "Ge", "Ge", "Ge", "Pt", "Pt", "Pt", "Pt", "Pt", "Pt", "Ge", "Ge", "Ge", "Ge", "Ge", "Ge", "Pt", "Pt", "Pt", "Pt", "Pt", "Pt", "Ge", "Ge", "Ge"], "cartesian_positions_angstrom": [[3.591, 5.795, -14.683], [3.54, 2.238, -14.668], [3.569, 9.237, -14.575], [2.091, 3.956, -13.651], [6.003, 9.057, -13.557], [5.915, 2.378, -13.548], [2.27, 10.357, -12.684], [0.602, 6.22, -12.618], [4.743, 0.477, -12.419], [3.496, 5.907, -12.204], [4.55, 3.692, -12.07], [1.979, 8.031, -11.953], [1.509, 2.28, -11.992], [5.068, 7.658, -11.831], [1.557, 5.2, -10.347], [1.542, 3.168, -10.246], [1.653, 10.394, -10.159], [4.72, 3.3, -10.158], [1.656, 8.434, -10.077], [4.848, 8.395, -10.062], [4.815, 10.38, -10.072], [4.696, 5.277, -9.962], [6.336, 2.591, -9.255], [0.049, 0.637, -9.213], [3.145, 2.593, -9.233], [0.01, 5.81, -9.215], [3.214, 0.643, -9.178], [3.215, 7.767, -9.134], [3.073, 5.823, -9.122], [0.079, 7.759, -9.153], [6.362, 3.223, -7.411], [3.167, 3.223, -7.391], [0.02, 10.385, -7.35], [0.004, 5.176, -7.351], [3.196, 10.392, -7.333], [0.023, 8.426, -7.348], [3.205, 8.436, -7.333], [3.148, 5.173, -7.303], [4.777, 5.822, -6.45], [4.798, 0.637, -6.446], [1.599, 0.637, -6.435], [1.57, 5.832, -6.413], [1.578, 2.587, -6.45], [4.774, 2.592, -6.455], [4.799, 7.782, -6.423], [1.608, 7.787, -6.41], [4.786, 0.002, -4.592], [4.786, 8.433, -4.601], [4.784, 5.191, -4.592], [4.781, 3.235, -4.62], [1.595, 0.003, -4.585], [1.596, 8.437, -4.594], [1.59, 5.188, -4.576], [1.591, 3.234, -4.616], [3.188, 7.792, -3.682], [3.188, 5.836, -3.682], [3.188, 2.599, -3.682], [3.188, 0.642, -3.682], [6.377, 7.792, -3.682], [6.377, 5.836, -3.682], [6.377, 2.599, -3.682], [6.377, 0.642, -3.682], [6.377, 0.002, -1.841], [6.377, 8.433, -1.841], [6.377, 5.196, -1.841], [6.377, 3.239, -1.841], [3.188, 0.002, -1.841], [3.188, 8.433, -1.841], [3.188, 5.196, -1.841], [3.188, 3.239, -1.841], [4.783, 7.792, -0.92], [4.783, 5.836, -0.92], [4.783, 2.599, -0.92], [4.783, 0.642, -0.92], [1.594, 7.792, -0.92], [1.594, 5.836, -0.92], [1.594, 2.599, -0.92], [1.594, 0.642, -0.92], [1.594, 0.002, 0.92], [1.594, 8.433, 0.92], [1.594, 5.196, 0.92], [1.594, 3.239, 0.92], [4.783, 0.002, 0.92], [4.783, 8.433, 0.92], [4.783, 5.196, 0.92], [4.783, 3.239, 0.92], [6.377, 7.792, 1.841], [6.377, 5.836, 1.841], [6.377, 2.599, 1.841], [6.377, 0.642, 1.841], [3.188, 7.792, 1.841], [3.188, 5.836, 1.841], [3.188, 2.599, 1.841], [3.188, 0.642, 1.841], [3.188, 0.002, 3.682], [3.188, 8.433, 3.682], [3.188, 5.196, 3.682], [3.188, 3.239, 3.682], [6.377, 0.002, 3.682], [6.377, 8.433, 3.682], [6.377, 5.196, 3.682], [6.377, 3.239, 3.682], [1.593, 7.785, 4.571], [1.594, 5.831, 4.619], [1.595, 2.603, 4.588], [1.595, 0.649, 4.594], [4.782, 7.79, 4.588], [4.782, 5.834, 4.62], [4.785, 2.601, 4.594], [4.783, 0.644, 4.604], [1.599, 10.394, 6.412], [4.784, 10.389, 6.43], [4.78, 5.194, 6.458], [1.582, 8.437, 6.402], [1.594, 5.19, 6.457], [1.603, 3.242, 6.437], [4.773, 8.429, 6.44], [4.796, 3.241, 6.448], [0.01, 7.778, 7.311], [0.01, 0.65, 7.345], [3.154, 7.778, 7.302], [3.187, 0.652, 7.35], [3.195, 2.611, 7.342], [0.02, 2.607, 7.351], [6.375, 5.825, 7.404], [3.184, 5.828, 7.412], [0.047, 10.376, 9.149], [0.028, 8.431, 9.141], [3.082, 8.437, 9.134], [3.161, 10.386, 9.162], [3.216, 3.25, 9.189], [0.046, 3.242, 9.217], [6.36, 5.197, 9.252], [3.197, 5.204, 9.27], [4.737, 7.899, 9.912], [4.812, 2.591, 10.075], [4.802, 0.605, 10.062], [1.596, 0.655, 10.115], [4.784, 5.952, 10.18], [1.65, 2.615, 10.176], [1.575, 5.753, 10.243], [1.554, 7.771, 10.279], [4.931, 10.252, 11.832], [1.514, 4.887, 12.012], [1.722, 0.194, 12.018], [4.848, 6.543, 12.09], [3.299, 8.537, 12.243], [0.304, 8.518, 12.357], [4.75, 3.067, 12.421], [2.282, 2.572, 12.696], [6.048, 1.203, 13.5], [5.878, 4.959, 13.573], [1.987, 6.565, 13.699], [3.51, 4.854, 14.616], [3.535, 1.438, 14.575], [3.475, 8.398, 14.713], [0.462, 3.111, 15.044], [0.265, 6.684, 15.376], [0.408, 10.006, 15.24], [5.312, 1.486, 16.38], [5.276, 4.89, 16.494], [5.281, 8.413, 16.43], [2.721, 3.205, 16.33], [2.757, 6.678, 16.518], [2.725, 10.131, 16.293], [1.287, 1.466, 17.463], [1.257, 4.908, 17.518], [1.305, 8.378, 17.625], [4.474, 3.2, 18.19], [4.465, 6.612, 18.307], [4.465, 10.127, 18.246], [5.957, 1.504, 19.262], [5.902, 4.92, 19.516], [5.878, 8.369, 19.416], [2.111, 3.222, 19.341], [2.117, 6.584, 19.363], [2.098, 10.123, 19.284], [3.47, 1.507, 20.446], [3.638, 4.709, 20.668], [3.593, 8.322, 20.662]]}, "structure_relaxed_in_r2scan": {"lattice_angstrom": [[6.377, 0.0, 0.0], [0.0, 10.388, 0.0], [3.114, -2.65, 35.833]], "species": ["Ge", "Ge", "Ge", "Pt", "Pt", "Pt", "Pt", "Pt", "Ge", "Pt", "Ge", "Ge", "Ge", "Ge", "Ga", "N", "Ga", "N", "N", "N", "Ga", "Ga", "Ga", "N", "Ga", "N", "N", "Ga", "N", "Ga", "N", "N", "Ga", "Ga", "Ga", "N", "N", "Ga", "N", "N", "N", "N", "Ga", "Ga", "Ga", "Ga", "Ga", "N", "Ga", "N", "Ga", "N", "Ga", "N", "Ga", "N", "Ga", "N", "Ga", "N", "Ga", "N", "Ga", "N", "Ga", "N", "Ga", "N", "Ga", "N", "Ga", "N", "Ga", "N", "Ga", "N", "Ga", "N", "Ga", "N", "Ga", "N", "Ga", "N", "Ga", "N", "Ga", "N", "Ga", "N", "Ga", "N", "Ga", "N", "Ga", "N", "Ga", "N", "Ga", "N", "Ga", "N", "Ga", "N", "Ga", "N", "Ga", "N", "Ga", "N", "Ga", "Ga", "Ga", "N", "Ga", "N", "N", "N", "Ga", "N", "Ga", "N", "Ga", "Ga", "N", "N", "Ga", "N", "N", "Ga", "N", "N", "Ga", "Ga", "Ga", "Ga", "N", "N", "N", "Ga", "N", "Ga", "Ge", "Ge", "Ge", "Ge", "Pt", "Pt", "Ge", "Pt", "Pt", "Pt", "Pt", "Ge", "Ge", "Ge", "Ge", "Ge", "Ge", "Pt", "Pt", "Pt", "Pt", "Pt", "Pt", "Ge", "Ge", "Ge", "Ge", "Ge", "Ge", "Pt", "Pt", "Pt", "Pt", "Pt", "Pt", "Ge", "Ge", "Ge"], "cartesian_positions_angstrom": [[3.552, 5.892, -14.738], [3.574, 2.203, -14.68], [3.582, 9.363, -14.593], [2.2, 3.951, -13.619], [6.052, 9.167, -13.586], [6.014, 2.35, -13.517], [2.252, 10.434, -12.66], [0.666, 6.087, -12.461], [4.725, 0.518, -12.438], [3.634, 5.991, -12.268], [4.531, 3.676, -12.131], [1.935, 8.062, -11.988], [1.559, 2.331, -11.957], [5.194, 7.711, -11.867], [1.507, 5.205, -10.274], [1.542, 3.188, -10.204], [1.658, 10.404, -10.172], [4.702, 3.317, -10.17], [1.661, 8.445, -10.077], [4.87, 8.413, -10.072], [4.816, 10.389, -10.089], [4.675, 5.299, -10.026], [6.312, 2.602, -9.267], [0.048, 0.65, -9.218], [3.154, 2.6, -9.226], [-0.039, 5.821, -9.174], [3.218, 0.65, -9.17], [3.227, 7.775, -9.169], [3.048, 5.836, -9.135], [0.083, 7.767, -9.154], [6.354, 3.224, -7.405], [3.165, 3.23, -7.38], [0.02, 10.392, -7.365], [-0.017, 5.178, -7.346], [3.196, 10.389, -7.343], [0.023, 8.435, -7.34], [3.209, 8.434, -7.342], [3.14, 5.182, -7.322], [4.761, 5.828, -6.438], [4.798, 0.639, -6.443], [1.6, 0.639, -6.433], [1.561, 5.832, -6.411], [1.573, 2.589, -6.457], [4.769, 2.593, -6.455], [4.797, 7.786, -6.43], [1.609, 7.787, -6.422], [4.786, 0.002, -4.599], [4.786, 8.433, -4.597], [4.781, 5.192, -4.596], [4.781, 3.236, -4.612], [1.594, 0.003, -4.594], [1.598, 8.436, -4.593], [1.589, 5.189, -4.584], [1.59, 3.234, -4.612], [3.188, 7.792, -3.682], [3.188, 5.836, -3.682], [3.188, 2.599, -3.682], [3.188, 0.642, -3.682], [6.377, 7.792, -3.682], [6.377, 5.836, -3.682], [6.377, 2.599, -3.682], [6.377, 0.642, -3.682], [6.377, 0.002, -1.841], [6.377, 8.433, -1.841], [6.377, 5.196, -1.841], [6.377, 3.239, -1.841], [3.188, 0.002, -1.841], [3.188, 8.433, -1.841], [3.188, 5.196, -1.841], [3.188, 3.239, -1.841], [4.783, 7.792, -0.92], [4.783, 5.836, -0.92], [4.783, 2.599, -0.92], [4.783, 0.642, -0.92], [1.594, 7.792, -0.92], [1.594, 5.836, -0.92], [1.594, 2.599, -0.92], [1.594, 0.642, -0.92], [1.594, 0.002, 0.92], [1.594, 8.433, 0.92], [1.594, 5.196, 0.92], [1.594, 3.239, 0.92], [4.783, 0.002, 0.92], [4.783, 8.433, 0.92], [4.783, 5.196, 0.92], [4.783, 3.239, 0.92], [6.377, 7.792, 1.841], [6.377, 5.836, 1.841], [6.377, 2.599, 1.841], [6.377, 0.642, 1.841], [3.188, 7.792, 1.841], [3.188, 5.836, 1.841], [3.188, 2.599, 1.841], [3.188, 0.642, 1.841], [3.188, 0.002, 3.682], [3.188, 8.433, 3.682], [3.188, 5.196, 3.682], [3.188, 3.239, 3.682], [6.377, 0.002, 3.682], [6.377, 8.433, 3.682], [6.377, 5.196, 3.682], [6.377, 3.239, 3.682], [1.591, 7.785, 4.578], [1.592, 5.83, 4.613], [1.594, 2.601, 4.595], [1.596, 0.646, 4.592], [4.78, 7.79, 4.592], [4.781, 5.833, 4.613], [4.785, 2.6, 4.602], [4.783, 0.643, 4.6], [1.598, 10.389, 6.42], [4.782, 10.388, 6.436], [4.772, 5.19, 6.457], [1.57, 8.432, 6.399], [1.584, 5.187, 6.46], [1.599, 3.238, 6.435], [4.761, 8.429, 6.429], [4.793, 3.238, 6.447], [-0.01, 7.777, 7.318], [0.01, 0.652, 7.338], [3.145, 7.778, 7.31], [3.187, 0.647, 7.353], [3.19, 2.603, 7.353], [0.017, 2.607, 7.367], [6.363, 5.823, 7.397], [3.175, 5.826, 7.394], [0.048, 10.378, 9.152], [-0.012, 8.434, 9.13], [3.061, 8.438, 9.123], [3.169, 10.382, 9.184], [3.212, 3.246, 9.185], [0.043, 3.246, 9.224], [6.329, 5.201, 9.26], [3.182, 5.2, 9.255], [4.707, 7.913, 9.969], [4.808, 2.593, 10.095], [4.816, 0.61, 10.066], [1.6, 0.653, 10.118], [4.745, 5.952, 10.175], [1.651, 2.616, 10.204], [1.56, 5.768, 10.202], [1.526, 7.776, 10.241], [5.023, 10.267, 11.853], [1.535, 4.917, 11.972], [1.711, 0.199, 12.04], [4.782, 6.463, 12.129], [3.39, 8.585, 12.257], [0.341, 8.426, 12.317], [4.766, 3.075, 12.442], [2.287, 2.631, 12.709], [6.085, 1.247, 13.522], [5.978, 4.919, 13.557], [2.092, 6.548, 13.652], [3.526, 4.777, 14.577], [3.563, 1.465, 14.556], [3.478, 8.432, 14.735], [0.505, 3.126, 15.167], [0.318, 6.693, 15.335], [0.432, 10.056, 15.288], [5.299, 1.509, 16.371], [5.304, 4.854, 16.4], [5.306, 8.413, 16.394], [2.751, 3.204, 16.422], [2.753, 6.668, 16.508], [2.762, 10.2, 16.294], [1.297, 1.463, 17.548], [1.26, 4.925, 17.56], [1.356, 8.432, 17.578], [4.516, 3.228, 18.261], [4.47, 6.614, 18.252], [4.482, 10.165, 18.239], [5.975, 1.5, 19.325], [5.926, 5.004, 19.542], [5.922, 8.356, 19.339], [2.122, 3.222, 19.432], [2.092, 6.596, 19.414], [2.138, 10.114, 19.423], [3.512, 1.522, 20.568], [3.63, 4.811, 20.626], [3.629, 8.322, 20.555]]}}], "notes_on_the_results": {"notes": ["the search could add or remove atoms at the chemical potentials given, as if from a reservoir, and the interface energy includes what that gained; had the two crystals been their only source, with pure elements left over, the same cells would give 1.62 J/m², or less if those elements reacted in turn"]}, "run_times": ["structure search with the learned potential PET-MAD, 4 runs (179 to 191 atoms): 673 to 1,076 s each on 16 vCPUs (AMD EPYC, Intel Xeon).", "r²SCAN relaxation in our DFT code, 4 runs (179 to 191 atoms): 236 to 414 s each on 16 vCPUs (AMD EPYC, Intel Xeon).", "r²SCAN single point in our DFT code (191 atoms): 1,077 s on 60 vCPUs (Intel Xeon).", "r²SCAN single point in our DFT code, 3 runs (179 to 190 atoms): 269 to 916 s each on 16 vCPUs (AMD EPYC, Intel Xeon)."]}